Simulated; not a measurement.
{"formula": "CaPd4Sn6", "space_group": "I-42m", "property": "optical response and colour of a metal", "method": {"name": "r²SCAN", "program": "dft", "known_error": "In our tests on 21 metals, its reflectance near 633 nm missed the measured one by 4 percentage points in the median, but by 19 to 28 in copper, TiN and AuAl₂, and in an earlier test by 38 in VN."}, "notes": ["The spectrum is that of independent particles, without local fields or spin–orbit coupling. The free electrons' damping isn't calculated, but taken as 0.1 eV. The transitions between bands are smeared by 0.1 eV, and their lifetimes, which would smooth peaks and dips, are left out.", "A reflectance is a flat surface's at normal incidence, and the colour is that of its mirror reflection in daylight. They and ε are means over polarisations. The film is free-standing and has that mean ε, and the sunlight is AM1.5G. The sphere is far smaller than the wavelength, and a value for a range is a mean over photon energy.", "The lowest plasmon is taken as the first energy at which ε₁ rises through zero with an ε₂ under 2, or under 5 if that zero is sharp. The strongest peak of energy loss can lie far higher. Over 8 eV ε₁ often grazes zero, so the plasmon can be many eV wide, and another zero could have counted. Its energy hasn't been tested against measurement."], "values": {"unscreened_plasma_energy_of_free_electrons_eV": 3.88, "least_unscreened_plasma_energy_over_polarisations_eV": 3.09, "polarisation_of_plasmon_and_onset": "across c", "lowest_plasmon_eV": 12.74, "interband_onset_eV": null, "reflectance_percent": {"450 nm": 57, "550 nm": 57, "633 nm": 59, "650 nm": 59}, "permittivity_at_633_nm": {"ε1": -3.8, "ε2": 19}, "interband_ε2": {"0.5 eV": 99, "0.75 eV": 67, "1 eV": 25, "1.25 eV": 18, "1.5 eV": 23, "2 eV": 18, "3 eV": 13, "5 eV": 6.7}, "plasmonic_quality_−ε1/ε2_at_633_nm": 0.2, "colour_CIELAB": {"L*": 80, "a*": 1, "b*": 0, "C*": 1}, "sunlight_absorbed_by_an_opaque_piece_percent": 36, "daylight_through_a_10_nm_film_percent": 25, "width_of_hyperbolic_range_eV": 0.0, "absorption_of_a_small_sphere_in_water_um2_per_um3": {"400 to 700 nm": 17, "700 to 1350 nm": 5.2}, "mean_interband_ε2_from_800_to_2500_nm": 42}, "structure": {"cell": {"a": 7.104, "c": 9.857}, "sites": [["Ca", "2a", 0, 0, 0], ["Pd", "8i", 0.1916, 0.1916, 0.4258], ["Sn", "4c", 0, 0.5, 0], ["Sn", "8i", 0.1605, 0.1605, 0.7041]], "relaxed_in": "r²SCAN", "starting_structure": "a calculated one from the Alexandria database"}, "ground_state": {"method": "r²SCAN", "program": "dft", "energy_above_hull_meV_per_atom": 85, "magnetic_order": "none"}, "notes_on_the_results": {"notes": ["The free electrons' plasma energy is 3.88 eV (4.2 across c and 3.1 along c). The plasmon is given for light polarised across c, where the crystal conducts best. With the transitions between bands, the lowest plasmon lies at 12.74 eV, where that polarisation's ε₁ rises through zero and ε₂, with the free electrons' part, is 1.0.", "For light polarised across c, the ε₂ of the transitions between bands is already over 1 at 0.3 eV, the lowest energy that is looked at, so no onset is given. A clear window, in which it stays under 1 just above the plasmon, is looked for only where the plasmon lies under 5 eV.", "At 633 nm, by axis, ε is −8.0 + 17i across c and 4.6 + 21i along c. Depending on the polarisation, it reflects 62% across c and 52% along c, a contrast of 10 points.", "The absorption of a small sphere of it in water has no strong, clear peak between 0.5 and 5 eV, but rises to 77 μm² per μm³ by 5 eV. The sphere's plasmon needs ε₁ near −3.5 and a small ε₂.", "From 1.16 eV to 2.49 eV, ε₁ is negative for one polarisation and positive for another. But to count as hyperbolic it has to be larger in size than ε₂ in both, and no such range is 0.05 eV wide. Within that stretch it comes nearest at 1.40 eV, where ε is −8.8 + 21i across c and 6.7 + 20i along c."]}, "run_times": {"this_property": ["r²SCAN single point with independent-particle optics (11 atoms, 6×6×6 k-mesh, 180 bands, k·p interpolation between the k-points): 1.8 min on 4 vCPUs (Intel Xeon)."]}}